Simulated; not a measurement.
{"film": "amorphous Hf₂Si₂O₅N₂", "guest": "Ta", "charge": "+3", "method": "Plane-wave PAW DFT in our DFT code, at Γ, in fixed periodic cells with one added atom of the guest. Many starts were proposed by a learned potential, and r²SCAN found every structure here, with a cutoff of 330 eV, coarse grids and a held total spin. Energies are single points at those structures, with a free spin and the program's search for lower electronic states, in r²SCAN, r²SCAN+rVV10 and PBEsol at 570 eV, and in HSE06 and DD-PBE0 at 510 eV. (The cutoffs are smooth, and the program's warnings quote their upper ends, 10% higher.) Another method may prefer another site, spin or path than r²SCAN's. DD-PBE0 is PBE0 with 1/ε∞ of exact exchange, here 0.27. A full shell with a wide gap was tested for a magnetic state only in r²SCAN. There is no spin–orbit coupling, and no thermal or zero-point term. A cell's highest filled and lowest empty Kohn–Sham levels are given where they lie at the guest, shifted for its images, which can put them outside the gap.", "cells": "The film is modelled by 6 periodic cells, with no surface, which were chosen from 12 for a low energy, a wide gap and few dangling bonds. First the learned potential PET-MAD-S 1.6 quenched them from the melt at a median rate of about 70 K/ps, with springs to keep hot anions from pairing. r²SCAN, in an earlier build of our DFT code, then aged each by keeping whichever of over 100 local disturbances lowered it, and r²SCAN+rVV10 relaxed it to zero stress. This record uses 2 of them.", "check_against_measurements": "This film and charge haven't been checked. In the method's main check, which it missed, singly charged ions' barriers in SiO₂ and As₂Se₃ were about a quarter too low. Six looser comparisons were from 56% too low to 31% too high, and four disputed or doubtful measurements were missed by factors of 2 to 9.", "known_errors": "Cells' barriers scatter by a median 21% of their mean. A missed chain leaves a barrier too high, and a missed site too low. Searched twice as hard from another seed, 11 barriers under 2.8 eV moved by a mean of 7% (37% at worst). Higher ones are usually too high: 11 moved by a mean of 12% (39% at worst), mostly downwards. The RPA, at r²SCAN's structures, differed from 113 full shells' barriers by a mean of 4%, and VASP's r²SCAN from 14 barriers by 1%. In cells four times as large, 9 barriers at charge +1 moved by a mean of 1.4%, and 3 other saddles weren't found again. Real films have rarer and deeper traps, and other defects, than a few small cells do.", "film_alone": {"atoms_in_a_cell": {"Hf": 20, "N": 20, "O": 50, "Si": 20}, "density_g_per_cm3": 6.31, "r²SCAN_permittivity_at_Γ_as_a_median_of_three_cells": {"static": 11.9, "optical": 3.76}, "gap_at_Γ_eV": {"r²SCAN": 3.48, "r²SCAN+rVV10": 3.44, "PBEsol": 3.03, "HSE06": 4.38, "DD-PBE0": 5.3}}, "definitions": "A cell's barrier is the highest top on the lowest chain of hops found that takes the guest from its lowest site to a site at least 10 Å away, and counts from the lowest site. The search, in r²SCAN, pulled the guest from the low sites in many directions, ran elastic bands between some of them, converged the saddles that mattered, and relaxed to both sides of each. The other methods were run only at the first site and r²SCAN's one or two highest tops, so they can miss their own highest. It's that atom's own barrier, with no field and no other defect. The charge is the whole cell's, and the barrier has no correction for its images. The film's strain energy is that of its atoms as they stand, with the guest taken away, over the untouched film. Its lasting change compares the last site with the first, each emptied and relaxed. Two of the film's atoms count as bonded up to 0.33 Å over their covalent radii's sum, unless both are Si, Ge, B or P and they share two or more N, O or C neighbours. A bond is listed as broken or made only if their distance also changes by over 0.5 Å, and a metal's contacts with metals, Si or Ge aren't listed.", "this_charge's_mean_energy_over_the_stablest_at_mid-gap_eV": {"r²SCAN": 0.0, "HSE06": 0.0}, "mean_barrier_eV": {"r²SCAN": 4.79, "r²SCAN+rVV10": 4.75, "PBEsol": 4.2, "HSE06": 4.82, "DD-PBE0": 4.87}, "methods_spread_percent_of_r²SCAN's": 14, "methods_agree_on_the_cells'_order": true, "rates": {"about": "log₁₀ of the rate a second of such a move, from each method's mean barrier, with an assumed prefactor of 10¹³ a second, no field, and the film and the charge unchanged. An error of 0.2 eV is 1.5 powers of ten at 400 °C.", "100 °C": {"r²SCAN": -51.7, "r²SCAN+rVV10": -51.2, "PBEsol": -43.7, "HSE06": -52.1, "DD-PBE0": -52.8, "r²SCAN's_slowest_and_fastest_cells": [-62.2, -41.1]}, "400 °C": {"r²SCAN": -22.9, "r²SCAN+rVV10": -22.6, "PBEsol": -18.4, "HSE06": -23.1, "DD-PBE0": -23.5, "r²SCAN's_slowest_and_fastest_cells": [-28.7, -17.0]}}, "by_cell": {"cell 1": {"search": "4 paths that a learned potential proposed, 428 pulls (65 of them drawing together atoms of the film that had lost a bond) and 18 bands met 258 sites and 42 converged saddles, in 20,195 force calls, of which the last 7,539 gained little or nothing.", "barrier_eV": {"r²SCAN": 4.01, "r²SCAN+rVV10": 4.01, "PBEsol": 3.77, "HSE06": 4.01, "DD-PBE0": 4.06}, "r²SCAN": {"lowest_site": {"film's_bonds_changed": {"broken": {"Hf–N": 1, "Hf–O": 1, "Si–N": 1, "Si–O": 1}, "made": {"Hf–O": 2, "Si–N": 1}}, "neighbours_Å": "O 1.97, O 1.97, N 1.97, O 2.08, Si 2.45", "guest's_Bader_charge_e": 2.36, "cell's_moment_μB": 0, "highest_filled_level": {"over_the_film's_valence_edge_eV": 0.06, "share_on_the_guest": 0.25}, "lowest_empty_level": {"over_the_film's_valence_edge_eV": 2.5, "share_on_the_guest": 0.47}, "film's_strain_energy_eV": 8.17, "atoms_within_3.6_Å_of_the_guest_xyz": "O -0.80 -0.72 1.65; O 1.80 0.79 0.09; N -0.05 -1.15 -1.60; O -0.31 2.06 0.15; Si 1.63 -1.55 0.99; O -2.78 -1.07 -0.70; Hf 1.49 2.55 1.06; O 0.75 1.31 2.78; O -2.19 1.52 1.93; Hf -1.64 -2.50 -1.52; Si 0.67 -1.09 -3.15; N 0.92 -3.01 1.29; O 3.01 -1.61 -0.04; N -2.70 1.58 -1.46; N 2.49 -0.77 2.35"}, "highest_top": {"distance_from_the_lowest_site_Å": 10.8, "film's_bonds_changed_since_then": {"broken": {"Hf–O": 9, "Hf–N": 2, "Si–N": 1}, "made": {"Hf–N": 4, "Hf–O": 4, "Si–N": 1, "Si–O": 1}}, "neighbours_Å": "O 1.85, O 1.96, O 1.99, N 2.09", "guest's_Bader_charge_e": 2.06, "cell's_moment_μB": 0.0, "guest's_Hirshfeld_moment_μB": 0.25, "highest_filled_level": {"over_the_film's_valence_edge_eV": 0.19, "share_on_the_guest": 0.52}, "lowest_empty_level": {"over_the_film's_valence_edge_eV": 1.24, "share_on_the_guest": 0.45}, "film's_strain_energy_eV": 8.44, "atoms_within_3.6_Å_of_the_guest_xyz": "O -1.47 0.57 -0.97; O 1.25 1.01 1.12; O -0.33 -1.81 -0.76; N 1.86 -0.75 -0.59; Si 1.25 -2.17 -1.31; O -2.40 -1.62 0.57; O -0.64 2.94 -0.07; Hf -2.16 2.01 0.61; Hf 2.89 1.05 -0.04; Hf 0.34 1.43 2.82; Si -1.91 -2.45 -0.75; Hf -1.12 -0.20 -3.07; O 0.35 1.06 -3.19; O 0.44 -0.48 3.36; N 1.96 2.78 -0.83"}, "hops": [{"top_eV": 4.0, "neighbours_at_the_top_Å": "O 1.91, N 2.11, O 2.14, O 2.18, O 2.18, N 2.27", "next_site_eV": 0.04, "neighbours_there_Å": "N 1.84, O 1.97, N 2.10, O 2.12, O 2.28, N 2.37", "guest_moves_Å": 1.8, "film's_largest_move_Å": 4.0, "lesser_sites_passed": 3}, {"top_eV": 3.1, "top_is": "the highest point of a pull or a band, as no saddle converged", "neighbours_at_the_top_Å": "O 1.93, O 1.94, N 2.00, N 2.05, O 2.08, Si 2.42", "next_site_eV": 0.4, "neighbours_there_Å": "O 1.94, O 1.95, N 2.01, O 2.14, N 2.15, Si 2.73", "guest_moves_Å": 0.3, "film's_largest_move_Å": 3.7, "lesser_sites_passed": 3}, {"top_eV": 3.63, "top_is": "the highest point of a pull or a band, as no saddle converged", "neighbours_at_the_top_Å": "N 1.94, O 1.95, N 2.02, O 2.11, O 2.73, N 2.92", "next_site_eV": 0.69, "neighbours_there_Å": "O 2.00, O 2.02, N 2.08, N 2.17, O 2.44, O 2.90, O 2.93", "guest_moves_Å": 3.1, "film's_largest_move_Å": 2.7, "lesser_sites_passed": 2}, {"top_eV": 3.05, "neighbours_at_the_top_Å": "O 1.82, N 2.00, O 2.06, O 2.07, Si 2.56, N 2.90", "next_site_eV": 1.0, "neighbours_there_Å": "O 1.91, O 2.03, O 2.07, N 2.15, N 2.63, O 2.81", "guest_moves_Å": 3.0, "film's_largest_move_Å": 1.3, "lesser_sites_passed": 6}, {"top_eV": 3.88, "neighbours_at_the_top_Å": "O 1.85, O 2.07, O 2.08, N 2.13, N 2.63", "next_site_eV": 1.99, "neighbours_there_Å": "O 2.04, O 2.05, N 2.10, O 2.13, N 2.15, O 2.33, O 2.37, Hf 2.56", "guest_moves_Å": 2.8, "film's_largest_move_Å": 2.2, "lesser_sites_passed": 2}, {"top_eV": 4.01, "neighbours_at_the_top_Å": "O 1.85, O 1.96, O 1.99, N 2.09", "next_site_eV": 3.09, "neighbours_there_Å": "O 1.98, O 2.05, O 2.06, O 2.18, N 2.32, O 2.39", "guest_moves_Å": 2.4, "film's_largest_move_Å": 1.8, "lesser_sites_passed": 3}], "film's_bonds_changed_at_the_end": {"broken": {"Hf–O": 9, "Hf–N": 2, "Si–N": 1}, "made": {"Hf–N": 4, "Hf–O": 4, "Si–N": 1, "Si–O": 2}}, "lasting_change_in_the_film_eV": 0.18}}, "cell 2": {"search": "14 paths that a learned potential proposed, 716 pulls (173 of them drawing together atoms of the film that had lost a bond) and 20 bands met 508 sites and 79 converged saddles, in 40,962 force calls, of which the last 15,654 gained little or nothing.", "barrier_eV": {"r²SCAN": 5.57, "r²SCAN+rVV10": 5.48, "PBEsol": 4.62, "HSE06": 5.63, "DD-PBE0": 5.67}, "r²SCAN": {"lowest_site": {"film's_bonds_changed": {"broken": {"Hf–O": 13, "Si–N": 1, "Si–O": 2}, "made": {"Hf–O": 8, "Si–O": 3}}, "neighbours_Å": "O 1.80, O 1.93, N 1.99, O 2.07", "guest's_Bader_charge_e": 2.09, "cell's_moment_μB": 0, "film's_strain_energy_eV": 9.75, "atoms_within_3.6_Å_of_the_guest_xyz": "O -0.22 1.05 -1.44; O 1.77 -0.06 0.76; N -1.03 0.85 1.48; O 0.75 -1.64 -1.00; Si -0.70 0.35 3.06; Hf -0.97 -2.52 -1.78; Hf 2.50 -2.08 0.94; O -1.30 -1.21 3.11; Hf -2.92 -1.34 1.58"}, "highest_top": {"distance_from_the_lowest_site_Å": 7.5, "film's_bonds_changed_since_then": {"broken": {"Hf–O": 5, "Si–N": 1, "Si–O": 2}, "made": {"Hf–O": 10, "Si–N": 1, "Si–O": 4}}, "neighbours_Å": "N 1.93, O 2.04, O 2.18, O 2.18, O 2.25, N 2.52", "guest's_Bader_charge_e": 2.05, "cell's_moment_μB": 0, "highest_filled_level": {"over_the_film's_valence_edge_eV": -0.03, "share_on_the_guest": 0.45}, "lowest_empty_level": {"over_the_film's_valence_edge_eV": 1.62, "share_on_the_guest": 0.59}, "film's_strain_energy_eV": 9.54, "atoms_within_3.6_Å_of_the_guest_xyz": "N -0.63 -1.65 -0.79; O -0.07 1.29 1.58; O 1.49 -0.62 -1.47; O -1.91 -0.12 1.04; O 0.83 1.78 -1.09; N -1.52 1.93 -0.56; Si 0.08 -1.09 -2.28; Si -1.57 1.93 1.19; Si -0.57 1.84 -1.98; O -0.62 0.34 -2.70; Hf 0.32 -0.55 2.77; Si -3.14 -1.26 0.77; Si -1.25 -3.23 -0.44; O 2.93 2.00 -0.03"}, "hops": [{"top_eV": 3.05, "neighbours_at_the_top_Å": "O 1.95, O 1.97, O 2.01, N 2.04, O 2.08", "next_site_eV": 0.32, "neighbours_there_Å": "O 1.91, O 1.98, O 2.07, O 2.11, N 2.23", "guest_moves_Å": 0.2, "film's_largest_move_Å": 3.8, "lesser_sites_passed": 1}, {"top_eV": 3.34, "neighbours_at_the_top_Å": "O 1.96, O 1.98, O 2.00, O 2.13, N 2.29, O 2.31", "next_site_eV": 0.86, "neighbours_there_Å": "O 1.90, O 2.05, N 2.12, O 2.15, O 2.15, O 2.26", "guest_moves_Å": 2.3, "film's_largest_move_Å": 2.3, "lesser_sites_passed": 5}, {"top_eV": 5.0, "neighbours_at_the_top_Å": "O 2.06, O 2.09, O 2.09, O 2.10, N 2.68, O 2.74", "next_site_eV": 2.14, "neighbours_there_Å": "O 1.97, O 2.13, O 2.14, O 2.20, N 2.26, O 2.29", "guest_moves_Å": 2.9, "film's_largest_move_Å": 1.4, "lesser_sites_passed": 1}, {"top_eV": 4.03, "neighbours_at_the_top_Å": "O 2.03, O 2.05, O 2.09, O 2.10, O 2.15, Hf 2.69, O 2.72", "next_site_eV": 1.99, "neighbours_there_Å": "O 1.90, O 2.01, O 2.11, O 2.14, O 2.16, O 2.74", "guest_moves_Å": 4.0, "film's_largest_move_Å": 1.5, "lesser_sites_passed": 6}, {"top_eV": 3.88, "neighbours_at_the_top_Å": "O 1.84, O 1.89, O 2.07, O 2.32, O 2.38, O 2.74", "next_site_eV": 2.4, "neighbours_there_Å": "O 1.88, O 2.03, O 2.12, O 2.13, O 2.16, O 2.18", "guest_moves_Å": 2.3, "film's_largest_move_Å": 1.2, "lesser_sites_passed": 2}, {"top_eV": 5.57, "neighbours_at_the_top_Å": "N 1.93, O 2.04, O 2.18, O 2.18, O 2.25, N 2.52", "next_site_eV": 4.12, "neighbours_there_Å": "O 1.94, O 2.05, N 2.14, O 2.20, N 2.28", "guest_moves_Å": 6.0, "film's_largest_move_Å": 1.3, "lesser_sites_passed": 8}], "film's_bonds_changed_at_the_end": {"broken": {"Hf–O": 10, "Hf–N": 1, "Si–N": 1, "Si–O": 3}, "made": {"Hf–O": 10, "Hf–N": 2, "Si–N": 1, "Si–O": 4}}, "lasting_change_in_the_film_eV": -1.15}}}, "run_times": ["further relaxations at one charge, in r²SCAN at the searches' cutoff, in our DFT code, 2 runs (111 atoms): 114 to 133 s each on one H100.", "a stretch of the search for hops, in r²SCAN at the searches' cutoff, in our DFT code, 5 runs (111 atoms): 579 to 2,843 s each on one H100.", "searches for saddles and their ends with a learned potential, and not DFT, 4 runs (111 atoms): 573 to 724 s each on one shared H100.", "saddles from proposed paths, in r²SCAN at the searches' cutoff, in our DFT code, 2 runs (111 atoms): 153 to 487 s each on one H100.", "single points in r²SCAN, with the search for lower states, in our DFT code, 8 runs (110 to 111 atoms): 293 to 2,627 s each on 8 vCPUs (AMD EPYC 9755).", "single points in r²SCAN, then r²SCAN+rVV10, then PBEsol, with the search for lower states, in our DFT code, 5 runs (111 atoms): 546 to 688 s each on 8 vCPUs (AMD EPYC 9755).", "single points in HSE06, then DD-PBE0, with the search for lower states, in our DFT code, 5 runs (111 atoms): 40 to 81 s each on one H100.", "relaxations of the film with the guest taken out, in r²SCAN at the searches' cutoff, in our DFT code, 2 runs (110 atoms): 395 to 513 s each on 4 vCPUs (AMD EPYC 9755).", "bands that could complete a lower chain, in r²SCAN at the searches' cutoff, in our DFT code (111 atoms): 53 s on one H100."]}